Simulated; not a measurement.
{"formula": "Tl2Se5", "space_group": "C2/m", "property": "spin–orbit splittings at the band edges", "method": {"name": "r²SCAN with spin–orbit coupling", "program": "dft", "known_error": "In our tests on 11 semiconductors with no atom heavier than tellurium, r²SCAN's split-off energies were typically 5% under the measured ones (in Carrier and Wei, arXiv:cond-mat/0403409), while its gaps are usually too narrow, and its spin splittings have had only one test against measurement (Sakano et al., arXiv:1205.3005)."}, "notes": ["The bands, and so the gap, were made self-consistent with spin–orbit coupling, with no atom moved.", "The crystal has an inversion, which with time reversal keeps every level twofold, so no band's spins are split.", "Coordinates of k are in the reciprocal axes of the conventional cell."], "caution": "The crystal's structure or ground state is in some doubt; see the notes after the results.", "values": {"r²SCAN_gap_without_the_coupling_eV": 0.46, "r²SCAN_gap_with_the_coupling_eV": 0.42, "valence_top_at": "near k = (0.01, 0, −0.26)", "conduction_bottom_at": "near k = (0, 0.43, 0.5)", "valence_spin_splitting_meV": 0, "valence_spin_splitting_coefficient_α_eV_Å": 0, "conduction_spin_splitting_meV": 0, "conduction_spin_splitting_coefficient_α_eV_Å": 0}, "structure": {"cell": {"a": 10.626, "b": 8.228, "c": 4.93, "beta": 116.32}, "sites": [["Tl", "4i", 0.314, 0, 0.6424], ["Se", "2a", 0, 0, 0], ["Se", "8j", 0.0902, 0.2329, 0.751]], "relaxed_in": "r²SCAN+rVV10", "starting_structure": "a calculated one, made by putting other elements into a structure from the Materials Project or the Crystallography Open Database and relaxing it with the learned potential PET-OMat"}, "ground_state": {"method": "r²SCAN+rVV10", "program": "dft", "energy_above_hull_meV_per_atom": 19, "magnetic_order": "none"}, "notes_on_the_results": {"notes": ["Without the coupling, neither edge is a threefold level that lies clear of the other bands, so no split-off energy is given.", "The remaining notes are on the crystal's structure and ground state.", "In r²SCAN+rVV10, a gap as narrow as this crystal's is often half the real one, or less."]}, "run_times": {"this_property": ["r²SCAN single point, 2 runs (7 atoms): 6 s (45 k-points) and 12 s (196 k-points) on 4 vCPUs (Intel Xeon).", "r²SCAN single point with band energies (7 atoms, 120 k-points, bands at 200 k-points): 12 s on 16 vCPUs (Intel Xeon).", "r²SCAN single point with band energies, 3 runs (7 atoms, 120 k-points): from 20 s (bands at 17 k-points) to 35 s (bands at 94 k-points) on 4 vCPUs (Intel Xeon), summing to 85 s.", "r²SCAN+SOC single point with band energies (7 atoms, 90 k-points, with a search for the band edges over many further k-points): 19 s on 16 vCPUs (Intel Xeon).", "Together these used 15 vCPU-minutes."]}}